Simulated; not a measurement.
{"formula": "BaCu2Zn5", "space_group": "Immm", "property": "Bader charges", "method": {"name": "r²SCAN, with Bader's analysis of the density", "program": "our DFT code", "known_error": "In our tests on over 100 crystals, our DFT code's and VASP's mean charges of an element differed by 0.01 e in the median, and by about 0.3 e at most, in perchlorates, where our DFT code's match a calculation with all the electrons."}, "notes": ["Sites are numbered by element in the order of the structure's list, and are given only where an element's atoms differ by 0.05 e or more.", "A Bader charge is not an oxidation state: in a salt it's usually smaller, and in an alloy it also counts how the atoms share the space.", "Our own script averages the atoms' charges, and gives any maximum of the density on a bond between two like atoms of a non-metal or metalloid to those atoms.", "Electrons between the atoms, as in an electride, count as an atom's unless the density has a maximum there."], "values": {"mean_charges_e": {"Ba": 1.2, "Cu": -0.49, "Zn": -0.05}, "charges_of_unlike_sites_e": {"Zn1": 0.0, "Zn2": -0.06}, "mean_basin_volumes_Å3": {"Ba": 26.1, "Cu": 16.4, "Zn": 17.7}}, "structure": {"cell": {"a": 4.073, "b": 7.168, "c": 10.106}, "sites": [["Ba", "2a", 0, 0, 0], ["Cu", "4j", 0.5, 0, 0.2621], ["Zn", "2d", 0.5, 0, 0.5], ["Zn", "8l", 0, 0.1805, 0.3359]], "relaxed_in": "r²SCAN", "starting_structure": "a calculated one from the Alexandria database"}, "ground_state": {"method": "r²SCAN", "program": "our DFT code", "energy_above_hull_meV_per_atom": 98, "magnetic_order": "none"}, "run_times": {"this_property": ["Our DFT code, r²SCAN single point with Bader charges (8 atoms, 576 k-points): 25 s on 4 vCPUs (AMD EPYC)."]}}